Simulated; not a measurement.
{"formula": "Ba3In2Se6", "space_group": "C2/c", "property": "band gap under pressure", "method": {"name": "r²SCAN+rVV10, from cells of slightly less and more volume with the shape and atoms relaxed, at 0 K", "program": "dft", "known_error": "In our tests of r²SCAN on nine mostly stiff crystals without moments, the gap's dE/d ln V was on average 1.0 eV from the measured one and its dE/dP 7 meV per GPa, though a soft crystal's error per GPa can be many times that."}, "notes": ["The remaining notes are on the crystal's structure and ground state.", "The gap in r²SCAN+rVV10 is typically 20 to 30% too narrow, by our tests."], "caution": "Some of these results are doubtful; see the notes after them.", "values": {"gap_slope_with_pressure_meV_per_GPa": 20.8, "gap_slope_with_log_volume_eV": -0.64, "least_direct_gap_slope_with_log_volume_eV": -0.64, "hydrostatic_bulk_modulus_GPa": 30.9}, "structure": {"cell": {"a": 9.678, "b": 15.28, "c": 9.442, "beta": 90.11}, "sites": [["Ba", "4e", 0, 0.0408, 0.25], ["Ba", "8f", 0.0881, 0.3614, 0.0064], ["In", "8f", 0.18, 0.1597, 0.5868], ["Se", "8f", 0.0781, 0.1382, 0.9531], ["Se", "8f", 0.1697, 0.462, 0.3181], ["Se", "8f", 0.2199, 0.3172, 0.6776]], "relaxed_in": "r²SCAN+rVV10", "starting_structure": "a guess, made by putting other elements into a known structure and scaling its cell"}, "ground_state": {"method": "r²SCAN+rVV10", "program": "dft", "energy_above_hull_meV_per_atom": 36, "band_gap_eV": 2.35, "magnetic_order": "none"}, "notes_on_the_results": {"notes": ["With 2% less and more volume (steps of 0.02 in ln V), and the shape and atoms relaxed, the pressure changes by +0.65 and −0.59 GPa, which is a bulk modulus of 30.9 GPa. Each 1% of volume changes a by 0.27%, b by 0.24% and c by 0.49%, and the angles too.", "The r²SCAN+rVV10 gap changes by +12 meV when squeezed and by −14 meV when stretched, so dE/d ln V is −0.64 eV and dE/dP is 20.8 meV per GPa.", "The gap stays direct, so the least direct gap has nearly the same slope.", "A slope of under 1 eV in the volume is within the method's error, so even its sign is unsure."]}, "run_times": {"this_property": ["r²SCAN+rVV10 relaxation in a fixed cell, 7 runs (22 atoms, 63 k-points): from 38 s (3 steps) to 84 s (5 steps) on 16 vCPUs, summing to 6.7 min.", "r²SCAN+rVV10 single point with band energies, 3 runs (22 atoms, 16 k-points, bands at 35 k-points): 20 to 36 s each on 16 vCPUs (Intel Xeon), summing to 83 s.", "Together these used 2.2 vCPU-hours."]}}